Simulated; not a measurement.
{"formula": "Pb3Zr2TiO9", "space_group": "Cm", "property": "piezoelectric response", "method": {"name": "r²SCAN, from the Berry phases and stresses of strained cells, the Born charges and the vibrations at Γ, at 0 K", "program": "dft", "known_error": "In our tests of r²SCAN on three crystals like wurtzite, d₃₃ was 2 to 20% from the measured one, and a soft crystal's coefficients, or those whose electrons' and atoms' parts largely cancel, can be much further off."}, "notes": ["The coefficients are the independent ones of one domain, in Voigt's notation, with x along a and y in the plane of a and b. e is for a held strain, and d for a free crystal.", "The values leave out spin–orbit coupling.", "The remaining notes are on the crystal's structure and ground state.", "In a wide-gap oxide of Ti, V, Nb, Ta, Mo or W, the gap in r²SCAN is typically 0 to 15% below the measured edge of absorption, by our tests.", "With spin–orbit coupling a gap in r²SCAN is usually too narrow, so it needn't be nearer the real one than the gap without."], "caution": "Some of these results are doubtful; see the notes after them.", "values": {"largest_longitudinal_e_C_per_m2": 6.74, "largest_longitudinal_d_pC_per_N": null, "largest_shear_d_pC_per_N": null, "size_of_hydrostatic_d_pC_per_N": 20.4, "largest_longitudinal_g_mV_m_per_N": 114, "largest_thickness_coupling_k2_percent": 33.8, "largest_shear_thickness_coupling_k2_percent": 63.2, "largest_clamped_film_e31f_C_per_m2": 10.3, "largest_harvesting_figure_GPa": 82.3, "e_C_per_m2": {"e11": -6.5, "e12": -1.97, "e13": 3.59, "e15": 3.05, "e24": 2.91, "e26": -3.23, "e31": -2.26, "e32": -0.05, "e33": 5.3, "e35": 1.01}, "d_pC_per_N": null, "elastic_constants_GPa": {"C11": 199, "C12": 75.9, "C13": 113, "C22": 242, "C23": 99.8, "C33": 130, "C44": 59.1, "C55": 58.5, "C66": 61.8, "C15": 31.3, "C25": 8.4, "C35": 5.8, "C46": 12.9}}, "structure": {"cell": {"a": 5.765, "b": 17.286, "c": 4.225, "beta": 90.87}, "sites": [["Pb", "2a", 0, 0, 0], ["Pb", "4b", -0.0113, 0.3424, -0.0102], ["Zr", "4b", 0.0229, 0.166, 0.4331], ["Ti", "2a", 0.5265, 0, 0.453], ["O", "2a", 0.5393, 0, 0.8726], ["O", "4b", 0.0571, 0.1599, 0.9064], ["O", "4b", 0.2774, 0.4212, 0.3702], ["O", "4b", 0.3041, 0.2434, 0.3782], ["O", "4b", 0.299, 0.0799, 0.3712]], "relaxed_in": "r²SCAN", "starting_structure": "a calculated one from the Materials Project"}, "ground_state": {"method": "r²SCAN", "program": "dft", "energy_above_hull_meV_per_atom": 27, "magnetic_order": "none"}, "notes_on_the_results": {"notes": ["The longitudinal e is largest in size along (x, y, z) = (−0.99, 0.00, 0.13), at +6.74 C/m². Of that, −0.16 comes from the electrons with the atoms held, and +6.90 from the atoms' shifts.", "A plate's most nearly longitudinal thickness vibration has a coupling k² of up to 33.8%, with the plate's normal along (x, y, z) = (−0.06, 0.00, 1.00). Along it, the static permittivity with the cell held is 44.7, and the stiffness against stretching is 129 GPa. A shear thickness vibration's k² is up to 63.2%, with the normal along (x, y, z) = (0.80, 0.00, 0.61). Its motion is along (x, y, z) = (−0.57, 0.00, 0.82), with an e of 6.93 C/m² in size and a stiffness at zero field of 20.6 GPa. The static permittivity along that normal is 153.", "In a film that its substrate holds in the plane, the transverse coefficient e₃₁,f, which is the charge on its faces for a stretch in the plane, is up to 10.26 C/m² in size, with the film's normal along (x, y, z) = (0.48, 0.21, 0.85). With that normal, e₃₁,f is −10.26 C/m² for a stretch along (x, y, z) = (0.87, −0.27, −0.42), against −7.20 for one across that. Of the −10.26, +0.50 comes from the electrons with the atoms held, and −10.76 from the atoms' shifts. The harvesting figure e₃₁,f²/ε is up to 82.3 GPa, with the normal along (x, y, z) = (0.14, 0.00, 0.99), where e₃₁,f is 8.43 C/m² in size and the film's relative permittivity is 97.4.", "The strain coefficients d are too unsure to count one by one, since together they would change by more than a quarter with C₁₁, C₂₂, … C₆₆ each 1 GPa stiffer and the vibrations stiffer by their likely error. Most of that change comes from the vibrations, the lowest of which is at 29 cm⁻¹. So stiffened, the largest longitudinal d would be 126 pC/N and the largest shear coefficient would be 265 pC/N. A plate's largest voltage coefficient g is less sensitive, and is 114 mV m/N in size, with the field along (x, y, z) = (−0.30, 0.00, 0.95). The hydrostatic coefficient, which is the polarisation that an equal pressure on all sides gives, is less sensitive, and is 20.4 pC/N in size.", "Those oversensitive figures came out as follows: the largest longitudinal d 179.1 pC/N and the largest shear coefficient 389.9 pC/N."]}, "run_times": {"this_property": ["r²SCAN DFPT Γ-point phonons, permittivity and Born charges with their ground state (15 atoms, 48 k-points, further k-points of its own for the field's response): 49 s on 16 vCPUs (AMD EPYC).", "r²SCAN DFPT Γ-point phonons with their ground state (15 atoms, 200 k-points): 2.0 min on 16 vCPUs (AMD EPYC).", "r²SCAN single point with Berry-phase polarisation, 5 runs (15 atoms, 150 k-points): 68 to 84 s each on 4 vCPUs (AMD EPYC), summing to 6.5 min.", "r²SCAN single point with Berry-phase polarisation, 4 runs (15 atoms, 150 k-points): 41 to 48 s each on 16 vCPUs (AMD EPYC), summing to 3.0 min.", "Together these used 2.0 vCPU-hours."]}}